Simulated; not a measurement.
{"formula": "Sr5PbSe6", "space_group": "C2/m", "property": "effective masses", "method": {"name": "r²SCAN+rVV10 without spin–orbit coupling or phonons, as the bare bands' conductivity masses, averaged over each edge's carriers at 300 K", "program": "The DFT code and BoltzTraP2 26.3.1", "known_error": "We have no test on bands as narrow as its holes', whose masses depend strongly on the functional, and whose real carriers often hop as small polarons, while in our tests the electrons' masses of 12 semiconductors were 8% off HSE06's."}, "notes": ["A carrier's mass is the harmonic mean over directions.", "The distance to the next band is the least at one k-point, among the states within 0.1 eV of the edge.", "Spin–orbit coupling on its heavy atoms can change the masses markedly.", "Coordinates of k are in the reciprocal axes of the conventional cell.", "The remaining notes are on the crystal's structure and ground state.", "The gap in r²SCAN+rVV10 is typically 20 to 30% too narrow, by our tests."], "values": {"electron_mass_mₑ": 0.42, "electron_masses_by_direction_mₑ": {"at 2° from [10−1]": 0.44, "across that direction": 0.41}, "electron_density_of_states_mass_mₑ": 0.97, "effective_density_of_conduction_states_at_300_K_per_cm3": 2.4e+19, "conduction_bottom_at": "zone-boundary point k = (0, 1, 0)", "distance_to_the_next_conduction_band_eV": 0.54, "hole_mass_mₑ": 3.6, "hole_masses_by_direction_mₑ": {"at 2° from a": 3.1, "along b": 3.6, "at 2° from the normal to the ab plane": 4.4}, "hole_density_of_states_mass_mₑ": 6.9, "effective_density_of_valence_states_at_300_K_per_cm3": 4.5e+20, "valence_top_at": "zone-boundary point k = (0, 0, 0.5)", "distance_to_the_next_valence_band_eV": 0.02}, "structure": {"cell": {"a": 7.63, "b": 13.215, "c": 7.628, "beta": 109.47}, "sites": [["Sr", "2a", 0, 0, 0], ["Sr", "4g", 0, 0.3346, 0], ["Sr", "4h", 0, 0.167, 0.5], ["Pb", "2d", 0, 0.5, 0.5], ["Se", "4i", 0.2497, 0, 0.7497], ["Se", "8j", 0.2499, 0.1667, 0.2498]], "relaxed_in": "r²SCAN+rVV10", "starting_structure": "a calculated one from the Alexandria database"}, "ground_state": {"method": "r²SCAN+rVV10", "program": "dft", "energy_above_hull_meV_per_atom": 6, "magnetic_order": "none"}, "run_times": {"this_property": ["r²SCAN+rVV10 single point with band energies, 6 runs (12 atoms, 3×3×3 k-mesh): from 12 s (bands at 52 k-points) to 56 s (bands at 320 k-points) on 16 vCPUs (Intel Xeon), summing to 3.2 min.", "r²SCAN+rVV10 single point with band energies (12 atoms, 3×3×3 k-mesh, bands at 1 k-point): 12 s on 4 vCPUs (Intel Xeon).", "BoltzTraP2, band interpolation and Boltzmann transport (12 atoms, 6 bands, 751 irreducible k-points): 29 s on 4 vCPUs (AMD EPYC).", "Together these used 54 vCPU-minutes."]}}